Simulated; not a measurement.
{"kind": "the pinning of a ferroelectric domain wall by a point defect", "material": "GaN", "phase": "wurtzite (P6₃mc), whose non-polar parent has flat hexagonal layers. That phase is assumed, and needn't be the stable one, nor switch in practice", "condition": "on its own relaxed lattice", "wall": "180° wall on (10-10), the zigzag inversion boundary IDB*", "defect": "Ti in place of Ga, with a charge of +1", "site": "at (0.333, 0.667, 0) of the non-polar parent's cell", "method": "Plane-wave PAW DFT at 0 K, with no applied field and no zero-point energy, in our DFT code, whose builds are named with the runs below. The main method is r²SCAN+rVV10, on whose forces the structures were relaxed. The periodic cell has 216 sites and two walls, and is 25 Å long. Its vectors are held at the clean cell's, midway through a step. The defect repeats every 9.5 Å along the wall, one to 99 Å², and every energy is for that area. A uniform background balances its charge, with no correction. Its images make a charged sheet, whose field can attract a wall that is more polarisable than a domain. One wall was put at 4 places, 2.8 Å apart. At each, the defect began on its own site, wherever the switching had carried that, and its diffusion wasn't searched. Deep in a domain the defect lies 7.3 Å or more from either wall. Each time DFT relaxed it, the learned potential PET-MAD then relaxed 11 shaken copies, and DFT tried the lowest other forms that it found, and those from the wall's other places, if any. A wall's stated distance leaves out any slide or lean of under a fifth of a step. At its lowest place, the host's moves and any empty site count from a clean cell whose wall lies only about there, which can shift them by 0.1 Å or more. A climbing elastic band joins each place to the next. It began on the clean wall's path, and on another too where PET-MAD found a lower one from other orders of the moving rows. The wall was held flat, so that all the rows of atoms in one plane reverse together, and PET-MAD proposed the band's steps. A wall that moves row by row meets lower barriers. The values in r²SCAN, PBEsol, LDA and HSE06 are single points on the main method's structures, stretched to each one's own lattice, which tend to agree better than separate relaxations would. Our DFT code's energies are on a shifted 2×2×1 k-mesh, at a cutoff of 540 eV (510 in HSE06). Its search for lower electronic states was on for each of those points, which were closed shells, without spin.", "numerical_checks": "For 55 cases in AlN, GaN and ZnO, a cell of 1.5 or 2 times the area, with longer columns, changed 54 bindings by 0.012 eV on average (7% of their mean size, and 0.15 eV at most, though some under 0.04 eV rose by half or more), and one by 0.22 eV, or 46% (GaN's N vacancy with a charge of +3, which took another form in the wider cell). But the barrier through the defect, less the clean wall's, fell in 46 of the 47 that have one, on average by about 100% of its mean size, and in nine enough to change its sign. For three defects in PbTiO₃, at 2.25 times the area, those two changes were 27% and 87%. For six at HfO₂'s Pbca wall, at twice the area, they were 7% and 104%, and for a charged vacancy the second changed sign. At another of HfO₂'s (010) walls three bindings fell by 8 to 38%, most for a charged vacancy that had held the wall partway through a step. So barriers, and such bindings, hold only for the cell that is named. Other walls of fluorites, and the niobates, hadn't been compared so. In 16 cases VASP's bindings on the same structures differed by 4% on average. Three times as many shaken copies changed none of 15 defects in AlN, HfO₂ and PbTiO₃ by over 1 meV, but shakes can miss a lower form altogether. Only fluorites can have had such starts, and the method says if they did. ", "series": ["The 180° wall on (10-10), the zigzag inversion boundary IDB*, in GaN, on its own relaxed lattice, with a defect at (0.333, 0.667, 0) of the non-polar parent's cell, in a supercell of 216 sites, changing the defect"], "lab_check": "No measured barrier or binding energy was found, nor any directly measured wall energy, so those are unchecked. The main method met five of six marks on walls' structure and gap, which were set beforehand. At GaN's (10-10) wall one domain's Ga layers lie 7.5 pm along c from the other's N layers, against a measured 8 ± 1 (7% less), and the wall expands by 4.7 pm, against 0 ± 4, which is the miss (1.7% of the planes' spacing; Labat et al., doi:10.1021/acsnano.5b03857). That plane is lower than (11-20), as is seen. The gap there is unchanged within 0.4%, where luminescence suggests a fall of 0.55% (arXiv:1607.04036). That met its mark only barely, so small changes of a gap shouldn't be trusted. In GaN with 31% Sc, the steps between facing columns are 2% larger for the metals, and 15% smaller for N, than those imaged in a film that its authors modelled at that share (arXiv:2312.08645).", "frame": "The wall lies in the xy plane, with the domain A above it and B below, and a step moves it upwards, so that B grows. From the non-polar parent, A's cations are shifted against its anions towards +x, and B's towards −x, and at a 90° wall both towards +z as well. A row is a line of atoms along x.", "meanings": "The binding energy is how far the lowest of the wall's places lies below the defect deep in the domain that it prefers. It's about zero or negative for a defect that repels the wall. The highest climb is the largest rise from any place to a later one as the wall passes, where steps beyond those calculated are taken to have the clean barrier.", "binding_energy_eV": {"r²SCAN+rVV10": 0.138, "r²SCAN": 0.137, "PBEsol": 0.14, "LDA": 0.141, "HSE06": 0.14}, "energy_deep_in_B_less_that_deep_in_A_eV": {"r²SCAN+rVV10": 0.0, "r²SCAN": 0.0, "PBEsol": 0.0, "LDA": 0.0, "HSE06": -0.001}, "clean_wall's_barrier_eV": {"r²SCAN+rVV10": 3.439, "r²SCAN": 3.418, "PBEsol": 3.305, "LDA": 3.459, "HSE06": 3.425}, "barrier_of_the_step_through_the_defect_upwards_and_downwards_eV": {"r²SCAN+rVV10": [3.048, 3.091], "r²SCAN": [3.032, 3.077], "PBEsol": [2.914, 2.952], "LDA": [3.038, 3.063], "HSE06": [3.044, 3.093]}, "highest_climb_to_pass_the_defect_upwards_and_downwards_eV": {"r²SCAN+rVV10": [3.597, 3.578], "r²SCAN": [3.574, 3.555], "PBEsol": [3.454, 3.445], "LDA": [3.611, 3.6], "HSE06": [3.588, 3.565]}, "agreement": "The methods agree on the sign of the defect's binding energy to the wall, and span 3% of the largest value. The methods agree on the sign of the barrier of the step through the defect, as the mean of its two directions, less the clean wall's, and span 13% of the largest value. The methods agree on the sign of the highest climb to pass the defect, in the harder direction, less the clean wall's barrier, and span 9% of the largest value.", "as_the_wall_passes": {"states": ["defect deep in A", "wall 3.7 Å below the defect", "top of band 1", "wall 0.9 Å below the defect", "top of band 2", "wall 1.8 Å above the defect", "top of band 3", "wall 4.6 Å above the defect", "defect deep in B"], "energies_eV": {"r²SCAN+rVV10": [0.0, 0.023, 3.369, -0.095, 2.953, -0.138, 3.459, -0.013, 0.0], "r²SCAN": [0.0, 0.023, 3.351, -0.092, 2.94, -0.137, 3.438, -0.013, 0.0], "PBEsol": [0.0, 0.019, 3.227, -0.102, 2.812, -0.14, 3.314, -0.012, 0.0], "LDA": [0.0, 0.02, 3.38, -0.116, 2.922, -0.141, 3.469, -0.012, 0.0], "HSE06": [0.0, 0.026, 3.36, -0.091, 2.953, -0.14, 3.448, -0.013, -0.001]}}, "in_r²SCAN+rVV10": {"clean_wall_energy_mJ_per_m2": 343, "single_domain": {"lattice_Å": {"a": 3.177, "c": 5.174}, "change_of_polarisation_as_the_wall_passes_by_Berry_phases_µC_per_cm2": 268.4}, "deep_in_A": {"Ti in place of Ga": {"distances_to_the_nearest_counter_ions_Å": [1.92, 1.92, 1.92, 1.93, 3.19], "Bader_charge": 2.05}, "furthest_move_of_a_host_atom": "Ga, by 0.04 Å"}, "deep_in_B": {"Ti in place of Ga": {"distances_to_the_nearest_counter_ions_Å": [1.92, 1.92, 1.92, 1.93, 3.2], "Bader_charge": 2.05}, "furthest_move_of_a_host_atom": "Ga, by 0.04 Å"}, "at_the_lowest_of_the_wall's_places": {"Ti in place of Ga": {"distances_to_the_nearest_counter_ions_Å": [1.9, 1.9, 1.93, 1.93, 3.21], "Bader_charge": 2.06}, "furthest_move_of_a_host_atom": "Ga, by 0.04 Å"}}, "from_the_last_filled_level_to_the_first_empty_one_on_the_k-mesh_deep_in_A_deep_in_B_and_at_the_lowest_place_eV": {"about": "The charged sheet bends the bands across this cell, which can narrow these by 1 eV or more, and in a squat cell its images can widen them. So they're neither the crystal's gap nor a lone defect's level.", "r²SCAN+rVV10": [2.83, 2.83, 2.9], "HSE06": [3.83, 3.83, 3.91], "with_the_walls_and_no_defect": {"r²SCAN+rVV10": 3.28, "HSE06": 4.11}}, "structure_in_r²SCAN+rVV10": {"about": "The atoms within 3.9 Å of the defect at the lowest of the wall's places, in Å from it.", "atoms": ["Ti 0.000 0.000 0.000", "N 0.597 -1.579 0.883", "N 0.596 1.579 0.883", "N -1.931 0.000 -0.016", "N 0.610 0.000 -1.834", "Ga -2.594 -1.606 0.882", "Ga -2.594 1.607 0.882", "Ga 2.589 0.000 -1.865", "Ga 2.624 1.596 0.889", "Ga 2.624 -1.595 0.889", "Ga -0.024 -3.200 -0.011", "Ga -0.025 3.200 -0.012", "N 3.206 0.000 -0.012", "Ga -0.027 -1.610 -2.783", "Ga -0.027 1.611 -2.783", "Ga -2.622 0.000 -1.882", "Ga 0.690 -1.593 2.861", "Ga 0.690 1.593 2.861", "N 0.051 0.000 3.710", "N 0.618 3.176 -1.842", "N 0.618 -3.176 -1.842", "N -1.958 -3.178 -0.017", "N -1.958 3.178 -0.017", "N -1.970 1.589 -2.763", "N -1.970 -1.590 -2.763"]}, "run_times": ["r²SCAN+rVV10 relaxation of the unit cell in our DFT code, with starts or steps proposed by the learned potential PET-MAD, and its Berry phases (4 atoms): 25 s on 8 vCPUs (AMD EPYC).", "r²SCAN+rVV10 relaxations and elastic bands of a clean wall in our DFT code, with starts or steps proposed by the learned potential PET-MAD (36 atoms): 317 s on 8 vCPUs (AMD EPYC).", "r²SCAN+rVV10 single points in our DFT code, with a search for lower electronic states (36 atoms): 57 s on 8 vCPUs (AMD EPYC).", "r²SCAN+rVV10 relaxations and elastic bands of the clean wall in the defect's cell, in our DFT code, with starts or steps proposed by the learned potential PET-MAD (216 atoms): 1,372 s on 32 vCPUs (AMD EPYC).", "r²SCAN+rVV10 relaxations of the defect with the wall at one place, in our DFT code, with starts or steps proposed by the learned potential PET-MAD, 6 runs (216 atoms): 123 to 263 s each on 16 vCPUs (AMD EPYC).", "r²SCAN+rVV10 relaxations in our DFT code, where the defect's forms at the wall's places differed, from each other's: 7 s on 16 vCPUs (Intel Xeon).", "r²SCAN+rVV10 elastic bands of one step of the wall, in our DFT code, with starts or steps proposed by the learned potential PET-MAD, 3 runs (216 atoms): 1,210 to 2,021 s each on 16 vCPUs (AMD EPYC, Intel Xeon).", "r²SCAN+rVV10 single points in our DFT code, with a search for lower electronic states, 2 runs (216 atoms): 288 to 1,090 s each on 16 vCPUs (AMD EPYC).", "r²SCAN relaxation of the unit cell in our DFT code, with starts or steps proposed by the learned potential PET-MAD, and its Berry phases (4 atoms): 25 s on 8 vCPUs (AMD EPYC).", "r²SCAN single points in our DFT code, with a search for lower electronic states, 2 runs (216 atoms): 179 to 1,049 s each on 16 vCPUs (AMD EPYC).", "PBEsol relaxation of the unit cell in our DFT code, with starts or steps proposed by the learned potential PET-MAD, and its Berry phases (4 atoms): 22 s on 8 vCPUs (AMD EPYC).", "PBEsol single points in our DFT code, with a search for lower electronic states, 2 runs (216 atoms): 154 to 468 s each on 16 vCPUs (AMD EPYC).", "LDA relaxation of the unit cell in our DFT code, with starts or steps proposed by the learned potential PET-MAD, and its Berry phases (4 atoms): 28 s on 8 vCPUs (AMD EPYC).", "LDA single points in our DFT code, with a search for lower electronic states, 2 runs (216 atoms): 149 to 318 s each on 16 vCPUs (AMD EPYC).", "HSE06 relaxation of the unit cell in our DFT code, with starts or steps proposed by the learned potential PET-MAD (4 atoms): 28 s on 8 vCPUs (AMD EPYC).", "HSE06 single points in our DFT code, with a search for lower electronic states, 2 runs (216 atoms): 109 to 196 s each on one H200."]}